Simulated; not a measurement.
{"property": "hyperfine couplings of a paramagnetic defect, as ESR and ENDOR would see them", "host": "β-Ga₂O₃", "formula": "Ga2O3", "defect": "Li on a site of Ga next to a vacancy of O", "symbol": "Li_Ga–v_O", "charge": -1, "spin_S": "1/2", "lies_on": "site 1 of O's 3 kinds (3 Ga at a mean 1.91 Å in the crystal) and site 2 of Ga's 2 kinds (6 O at a mean 2.00 Å in the crystal)", "method": "Every coupling is calculated by DFT, and not measured, in the plane-wave PAW program VASP 6.6.1 (a patched build), with the tensors as in Szász, Hornos, Marsman and Gali (Phys. Rev. B 88, 075202). Each is under its method's name: the screened hybrid HSE06; DD-PBE0, an unscreened hybrid with a share of 1/ε∞ = 0.265 of exact exchange (with ε∞ from r²SCAN in our DFT code); the meta-GGA r²SCAN; or the GGA PBEsol. With less exact exchange a trapped carrier tends to spread further. The cell has 170 sites, on r²SCAN's lattice from our DFT code, with one mean-value k-point, a cutoff of 435 eV and the PAW files Ga_d_GW, Li_sv_GW and O. The starting structure and the spin came from an earlier search over sites, shapes and spins, in r²SCAN and HSE06 in our DFT code. HSE06 relaxed it at that spin, aiming at forces under 0.05 eV/Å. Each method was then made self-consistent at that one structure and spin, from HSE06's orbitals. To show the one k-point's error, which is probably smaller in the hybrids, PBEsol was also run on a 2×2×2 Monkhorst–Pack mesh. The contact term includes VASP's perturbative term for the core's polarisation at O, which VASP finds with a GGA's potential in every method. It leaves out the frozen core's polarisation at Ga. The calculation is scalar-relativistic, with no spin–orbit coupling, and so has no g shift and no orbital term. It has no vibrations either. Nuclear spins, moments and abundances are from EasySpin's table, after Stone (IAEA INDC(NDS)-0658 and 0650).", "lab_check": "For nuclei other than transition-metal guests' own, the method passed its check against 73 measured couplings of 45 centres: HSE06's median error in a coupling's size was 7%, with 65 within 30%. DD-PBE0's was 7%, r²SCAN's 10% and PBEsol's 19%. HSE06's median error in 16 measured quadrupole couplings' sizes was 8%, and 58 of 71 centres had the point group of their source's model. Signs weren't checked, and many of the measured values were read from abstracts or from others' tables. Another 8 measured centres have no finished calculation.", "known_error": "In tests in HSE06 on a few centres, the largest coupling of the atom with the most spin changed by up to 7% in a cell twice as large (5 centres, in SiC, AlN, Si₃N₄ and HfO₂), by up to 3% with a higher cutoff and finer grids (9 centres), and by under 1% when relaxed further (10). In the first two of those tests, weaker couplings changed by up to 11% and 6%. All of those were at the Γ point. For five more centres in smaller cells of InGaZnO₄, In₂O₃ and ZnO, three of them at a mean-value point, the higher cutoff and finer grids changed none by over 4%. In narrower gaps the spin reaches further, and the errors are larger: for Se⁺ in Si, in PBEsol, 512 sites on a mesh changed the nearest Si's coupling by about 20%, and a weaker one by over a factor of two. Each PAW file was tested on a few small radicals or free ions, against all-electron X2C in PySCF in the same functional, with the coupling's operator by our own code. Each isotope below has VASP's error in a for the worst test with s-like spin, and for the worst with pure p or d spin, whose a comes from polarisation alone, where there was such a test. Those errors are percentages of the all-electron HSE06 value, and a positive one lies on the side away from zero. With p or d spin, much of r²SCAN's and PBEsol's difference from HSE06 in a is this error in the core's treatment, so b and the atoms' spins compare the functionals more fairly. The field gradients weren't tested in that way. Quadrupole couplings of B, Zn, Ga, Ge and In may be somewhat off. Searching 61 defects again, with three times the random moves, found a lower state at 7 of their 183 stable charges (4%).", "definitions": "Couplings are for H = S·A·I, with the state's whole spin S, and include the sign of the isotope's magnetic moment. The isotropic part a is the contact term. The axial part b is half of the dipolar principal value of largest size, so an axial tensor has a + 2b along its axis and a − b across it. At g = 2, 28.0 MHz splits a line by 1 mT. Vzz is the electric field gradient's principal value of largest size, and η is |Vxx − Vyy|/|Vzz|. In the methods other than HSE06, b and Vzz are from the principal values whose axes lie nearest to HSE06's. An atom's spin is the net spin, in electrons, of all the space that is nearer to it than to any other atom, so a vacancy's is shared among its neighbours. The parts by angular momentum are those within its PAW sphere, which misses much of a diffuse orbital and can take in some of a neighbour's. Places are in Å from the defect's middle. They and the axes are in the Cartesian frame of the primitive cell below. A small v is a vacancy.", "notes": ["In the search this charge was never the lowest, at any Fermi level in the gap, so it would be seen only out of equilibrium, as after light or irradiation.", "The quadrupole coupling of Li may be somewhat too large. "], "structure_in_HSE06": {"in_words": "One Li lies on a 6-fold site of Ga, with 5 O at 1.93 to 2.25 Å. A 3-fold site of O is empty, 2.18 Å from the Li.", "atoms_as_element_x_y_z_spin": ["Li -0.20 -0.86 0.64 0.03", "Ga -0.23 0.85 -2.36 0.52", "O -2.06 -0.65 0.14 0.01", "O 0.31 -2.27 -0.67 0.01", "O -0.30 -2.32 1.99 0.00", "O 1.78 -0.64 1.26 0.00", "Ga -0.22 2.50 0.71 0.07", "O -0.31 1.00 1.91 0.01"]}, "spin_on_all_atoms_by_element": {"HSE06": {"Ga": 0.62, "Li": 0.03, "O": 0.35}, "DD-PBE0": {"Ga": 0.62, "Li": 0.03, "O": 0.35}, "r²SCAN": {"Ga": 0.6, "Li": 0.03, "O": 0.36}, "PBEsol": {"Ga": 0.57, "Li": 0.03, "O": 0.4}, "PBEsol on the mesh": {"Ga": 0.57, "Li": 0.03, "O": 0.4}}, "isotopes": {"⁷Li": {"I": "3/2", "γ/2π_MHz/T": 16.548, "Q_barn": -0.04, "natural_abundance_percent": 92.41, "tests_on_radicals": {"with s-like spin": {"all_electron_a_in_HSE06_MHz": 385, "VASP's_error_percent": {"HSE06": -5, "r²SCAN": -7, "PBEsol": -4}}}}, "⁶⁹Ga": {"I": "3/2", "γ/2π_MHz/T": 10.248, "Q_barn": 0.171, "natural_abundance_percent": 60.108, "tests_on_radicals": {"with s-like spin": {"all_electron_a_in_HSE06_MHz": 1783, "VASP's_error_percent": {"HSE06": -1, "r²SCAN": -3, "PBEsol": 0}}, "with pure p spin": {"all_electron_a_in_HSE06_MHz": -310, "VASP's_error_percent": {"HSE06": 22, "r²SCAN": 31, "PBEsol": 5}}, "VASP's_error_in_b_in_HSE06_percent": -2}}, "¹⁷O": {"I": "5/2", "γ/2π_MHz/T": -5.774, "Q_barn": -0.0256, "natural_abundance_percent": 0.038, "tests_on_radicals": {"with s-like spin": {"all_electron_a_in_HSE06_MHz": -275, "VASP's_error_percent": {"HSE06": 3, "r²SCAN": 15, "PBEsol": 6}}, "with pure p spin": {"all_electron_a_in_HSE06_MHz": -58.8, "VASP's_error_percent": {"HSE06": 5, "r²SCAN": 69, "PBEsol": 19}}, "VASP's_error_in_b_in_HSE06_percent": 2}}}, "about_the_shells": "No symmetry was imposed on the runs. The approximate point group has those of the crystal's operations that keep the nearby atoms within 0.07 Å (0.2 Å in a flexible network, if its bonds match), and the main spins and their couplings within 15%, in HSE06 or on a mesh if one was run. Spins and tensors are averaged over it, since the supercell and its k-point often have less symmetry than the defect. Where they split like nuclei by more than that, the group found is too low. A shell is the nuclei of one element that lie about as far from the defect's middle and whose principal values match within about 5% of the largest, by symmetry or by chance. Its values are their mean, and its place, neighbours and axis are those of one of them. Only the defect's own atoms, those with the most spin and the most strongly coupled are given, and none that lies nearly as close to the defect's image in the next cell. The values are for one frozen structure, whose spin can be gathered on fewer atoms than ESR finds. A real centre that hops or tunnels between like distortions shows their average, and one on another of the host's sites may differ.", "approximate_point_group": "C1", "shells": [{"nucleus": "⁷Li", "count": 1, "role": "the defect's own", "place_Å": "-0.20 -0.86 0.64", "from_the_nearest_atom_with_the_most_spin_Å": 3.45, "neighbours": "5 O at 1.93 to 2.25 Å", "spin_on_each_atom": {"HSE06": 0.034, "DD-PBE0": 0.034, "r²SCAN": 0.03, "PBEsol": 0.031, "PBEsol on the mesh": 0.031}, "isotropic_a_MHz": {"HSE06": 0.46, "DD-PBE0": 0.49, "PBEsol": 0.81, "PBEsol on the mesh": 0.8}, "axial_b_MHz": {"HSE06": 1.11, "DD-PBE0": 1.11, "r²SCAN": 1.02, "PBEsol": 1.0, "PBEsol on the mesh": 1.0}, "principal_values_in_HSE06_MHz": [2.67, -0.69, -0.6], "axis_of_b_in_HSE06": "-0.10 -0.67 0.73", "quadrupole_coupling_eQVzz/h_MHz": {"HSE06": -0.17, "DD-PBE0": -0.17, "r²SCAN": -0.17, "PBEsol": -0.16, "PBEsol on the mesh": -0.16}}, {"nucleus": "⁶⁹Ga", "count": 1, "role": "the one with the most spin in HSE06", "place_Å": "-0.23 0.85 -2.36", "neighbours": "3 O at 1.85 to 1.90 Å", "spin_on_each_atom": {"HSE06": 0.525, "DD-PBE0": 0.526, "r²SCAN": 0.513, "PBEsol": 0.459, "PBEsol on the mesh": 0.459}, "spin_in_its_sphere_in_HSE06": {"s": 0.156, "p": 0.135, "d": 0.005}, "isotropic_a_MHz": {"HSE06": 3022, "DD-PBE0": 3036, "r²SCAN": 3021, "PBEsol": 2748, "PBEsol on the mesh": 2748}, "axial_b_MHz": {"HSE06": 85.5, "DD-PBE0": 86.1, "r²SCAN": 84.2, "PBEsol": 73.9, "PBEsol on the mesh": 73.9}, "principal_values_in_HSE06_MHz": [3193, 2937, 2936], "axis_of_b_in_HSE06": "0.41 0.04 0.91", "quadrupole_coupling_eQVzz/h_MHz": {"HSE06": -11.8, "DD-PBE0": -11.7, "r²SCAN": -11.0, "PBEsol": -13.8, "PBEsol on the mesh": -13.8}, "η_in_HSE06": 0.66}, {"nucleus": "¹⁷O", "count": 1, "place_Å": "-1.26 2.36 -2.70", "from_the_nearest_atom_with_the_most_spin_Å": 1.86, "neighbours": "3 Ga at 1.84 to 1.94 Å", "spin_on_each_atom": {"HSE06": 0.071, "DD-PBE0": 0.071, "r²SCAN": 0.073, "PBEsol": 0.073, "PBEsol on the mesh": 0.074}, "spin_in_its_sphere_in_HSE06": {"s": 0.007, "p": 0.055}, "isotropic_a_MHz": {"HSE06": -57.3, "DD-PBE0": -57.7, "r²SCAN": -57.4, "PBEsol": -52.1, "PBEsol on the mesh": -51.8}, "core's_part_of_a_in_HSE06_MHz": 8.73, "axial_b_MHz": {"HSE06": -11.8, "DD-PBE0": -11.8, "r²SCAN": -12.1, "PBEsol": -11.4, "PBEsol on the mesh": -11.6}, "principal_values_in_HSE06_MHz": [-80.8, -45.9, -45.2], "axis_of_b_in_HSE06": "0.53 -0.52 0.67", "quadrupole_coupling_eQVzz/h_MHz": {"HSE06": 6.67, "DD-PBE0": 6.66, "r²SCAN": 6.52, "PBEsol": 6.55, "PBEsol on the mesh": 6.56}, "η_in_HSE06": 0.11}, {"nucleus": "¹⁷O", "count": 1, "place_Å": "-1.24 -0.66 -2.71", "from_the_nearest_atom_with_the_most_spin_Å": 1.85, "neighbours": "3 Ga at 1.85 to 1.94 Å", "spin_on_each_atom": {"HSE06": 0.059, "DD-PBE0": 0.059, "r²SCAN": 0.061, "PBEsol": 0.062, "PBEsol on the mesh": 0.063}, "spin_in_its_sphere_in_HSE06": {"s": 0.005, "p": 0.046}, "isotropic_a_MHz": {"HSE06": -45.9, "DD-PBE0": -46.2, "r²SCAN": -46.5, "PBEsol": -42.5, "PBEsol on the mesh": -42.4}, "core's_part_of_a_in_HSE06_MHz": 7.42, "axial_b_MHz": {"HSE06": -10.0, "DD-PBE0": -10.1, "r²SCAN": -10.3, "PBEsol": -9.83, "PBEsol on the mesh": -9.94}, "principal_values_in_HSE06_MHz": [-66.0, -36.2, -35.6], "axis_of_b_in_HSE06": "0.50 0.55 0.67", "quadrupole_coupling_eQVzz/h_MHz": {"HSE06": 6.81, "DD-PBE0": 6.8, "r²SCAN": 6.65, "PBEsol": 6.66, "PBEsol on the mesh": 6.68}, "η_in_HSE06": 0.15}, {"nucleus": "¹⁷O", "count": 1, "place_Å": "1.08 0.86 -3.73", "from_the_nearest_atom_with_the_most_spin_Å": 1.9, "neighbours": "4 Ga at 1.90 to 2.06 Å", "spin_on_each_atom": {"HSE06": 0.049, "DD-PBE0": 0.049, "r²SCAN": 0.049, "PBEsol": 0.051, "PBEsol on the mesh": 0.051}, "spin_in_its_sphere_in_HSE06": {"s": 0.005, "p": 0.038}, "isotropic_a_MHz": {"HSE06": -40.1, "DD-PBE0": -40.2, "r²SCAN": -40.5, "PBEsol": -38.2, "PBEsol on the mesh": -38.9}, "core's_part_of_a_in_HSE06_MHz": 6.04, "axial_b_MHz": {"HSE06": -8.09, "DD-PBE0": -8.13, "r²SCAN": -8.27, "PBEsol": -8.09, "PBEsol on the mesh": -7.92}, "principal_values_in_HSE06_MHz": [-56.2, -32.1, -31.8], "axis_of_b_in_HSE06": "-0.37 0.02 0.93", "quadrupole_coupling_eQVzz/h_MHz": {"HSE06": -2.17, "DD-PBE0": -2.15, "r²SCAN": -2.1, "PBEsol": -2.23, "PBEsol on the mesh": -2.24}, "η_in_HSE06": 0.02}, {"nucleus": "¹⁷O", "count": 1, "place_Å": "-2.05 2.37 0.16", "from_the_nearest_atom_with_the_most_spin_Å": 3.45, "neighbours": "3 Ga at 1.85 to 1.91 Å", "spin_on_each_atom": {"HSE06": 0.018, "DD-PBE0": 0.018, "r²SCAN": 0.019, "PBEsol": 0.019, "PBEsol on the mesh": 0.019}, "spin_in_its_sphere_in_HSE06": {"s": 0.002, "p": 0.009}, "isotropic_a_MHz": {"HSE06": -14.2, "DD-PBE0": -14.2, "r²SCAN": -14.4, "PBEsol": -15.3, "PBEsol on the mesh": -15.6}, "core's_part_of_a_in_HSE06_MHz": 1.38, "axial_b_MHz": {"HSE06": -2.21, "DD-PBE0": -2.23, "r²SCAN": -2.45, "PBEsol": -2.15, "PBEsol on the mesh": -2.05}, "principal_values_in_HSE06_MHz": [-18.6, -12.1, -12.0], "axis_of_b_in_HSE06": "0.78 -0.40 -0.48", "quadrupole_coupling_eQVzz/h_MHz": {"HSE06": 6.89, "DD-PBE0": 6.87, "r²SCAN": 6.76, "PBEsol": 6.81, "PBEsol on the mesh": 6.81}, "η_in_HSE06": 0.17}, {"nucleus": "¹⁷O", "count": 1, "place_Å": "0.16 3.89 -0.60", "from_the_nearest_atom_with_the_most_spin_Å": 3.53, "neighbours": "3 Ga at 1.84 to 1.95 Å", "spin_on_each_atom": {"HSE06": 0.018, "DD-PBE0": 0.019, "r²SCAN": 0.018, "PBEsol": 0.019, "PBEsol on the mesh": 0.019}, "spin_in_its_sphere_in_HSE06": {"s": 0.002, "p": 0.01}, "isotropic_a_MHz": {"HSE06": -13.2, "DD-PBE0": -13.1, "r²SCAN": -13.2, "PBEsol": -14.4, "PBEsol on the mesh": -14.4}, "core's_part_of_a_in_HSE06_MHz": 1.48, "axial_b_MHz": {"HSE06": -2.33, "DD-PBE0": -2.36, "r²SCAN": -2.54, "PBEsol": -2.21, "PBEsol on the mesh": -2.25}, "principal_values_in_HSE06_MHz": [-17.8, -10.9, -10.8], "axis_of_b_in_HSE06": "0.03 1.00 0.07", "quadrupole_coupling_eQVzz/h_MHz": {"HSE06": 5.82, "DD-PBE0": 5.81, "r²SCAN": 5.68, "PBEsol": 5.74, "PBEsol on the mesh": 5.74}, "η_in_HSE06": 0.34}, {"nucleus": "¹⁷O", "count": 1, "place_Å": "2.61 2.38 -1.87", "from_the_nearest_atom_with_the_most_spin_Å": 3.26, "neighbours": "3 Ga at 1.83 to 1.95 Å", "spin_on_each_atom": {"HSE06": 0.025, "DD-PBE0": 0.025, "r²SCAN": 0.026, "PBEsol": 0.026, "PBEsol on the mesh": 0.026}, "spin_in_its_sphere_in_HSE06": {"s": 0.001, "p": 0.01}, "isotropic_a_MHz": {"HSE06": -12.3, "DD-PBE0": -12.3, "r²SCAN": -13.4, "PBEsol": -13.0, "PBEsol on the mesh": -13.0}, "core's_part_of_a_in_HSE06_MHz": 1.54, "axial_b_MHz": {"HSE06": -2.27, "DD-PBE0": -2.28, "r²SCAN": -2.68, "PBEsol": -2.33, "PBEsol on the mesh": -2.29}, "principal_values_in_HSE06_MHz": [-16.8, -10.1, -9.93], "axis_of_b_in_HSE06": "0.90 0.35 -0.25", "quadrupole_coupling_eQVzz/h_MHz": {"HSE06": 5.06, "DD-PBE0": 5.05, "r²SCAN": 4.9, "PBEsol": 4.95, "PBEsol on the mesh": 4.94}, "η_in_HSE06": 0.41}], "agreement_between_methods": {"about": "Each is against HSE06. The overlap is 1 − Σ|s − s′|/Σ(|s| + |s′|) over all atoms, and is 1 where their spins are the same. The counts and the mean are over the shells above that have a principal value of 5 MHz or more in HSE06, and the mean is of the changes' sizes, in the principal value whose axis lies nearest to that of HSE06's largest. DD-PBE0 has nearly HSE06's share of exact exchange in this host, so their agreement is little test.", "DD-PBE0": {"overlap_of_the_atoms'_spins": 1.0, "shells_with_the_same_sign_of_a": "7 of 7", "same_strongest_shell": true, "mean_change_in_the_largest_principal_value_percent": 0}, "r²SCAN": {"overlap_of_the_atoms'_spins": 0.98, "shells_with_the_same_sign_of_a": "7 of 7", "same_strongest_shell": true, "mean_change_in_the_largest_principal_value_percent": 3}, "PBEsol": {"overlap_of_the_atoms'_spins": 0.93, "shells_with_the_same_sign_of_a": "7 of 7", "same_strongest_shell": true, "mean_change_in_the_largest_principal_value_percent": 6}}, "host_crystal": {"space_group": "C2/m", "primitive_cell_Å": ["0.0000 3.0398 0.0000", "-1.3888 0.0000 5.6410", "6.1283 -1.5199 0.0022"], "supercell_matrix": [[-2, -2, -1], [-4, 1, 0], [1, -1, -2]], "nearest_image_Å": 12.6}, "run_times": ["a rough start in PBEsol or PBEsol+U, an HSE06 relaxation, and the couplings in HSE06 and then in the three other methods, and in PBEsol on a mesh, in VASP (169 atoms): 12,897 s on 32 vCPUs (AMD EPYC)."]}